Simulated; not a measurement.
{"formula": "Zn2TiON2", "space_group": "Cmc2_1", "property": "electronic permittivity and Born charges", "method": {"name": "HSE06 perturbation theory, with the ions held, on the structure from r²SCAN", "program": "dft", "known_error": "In our tests of HSE06 on 19 crystals without moments, the electronic permittivity was typically 2% from the measured one, and at worst 35% too low."}, "notes": ["The indices and the reflectance, at normal incidence, hold well below the gap and above the vibrations, and the polarisability is by Clausius and Mossotti's relation. A single permittivity is a mean over directions, and the single index and the reflectance follow from the mean electronic permittivity. The principal indices are listed lowest first, and the birefringence is their spread.", "Tensors have x along a and y in the plane of a and b, and a Born tensor is that of the atom at its site's listed position, with a row for each direction of the field.", "The structure's stability wasn't tested in HSE06.", "The remaining notes are on the crystal's structure and ground state.", "The gap in r²SCAN is typically 20 to 30% too narrow, by our tests."], "structure": {"cell": {"a": 9.656, "b": 5.635, "c": 5.343}, "sites": [["Zn", "8b", 0.1786, 0.1464, 0], ["Ti", "4a", 0, 0.3331, 0.4812], ["O", "4a", 0, 0.3497, 0.8424], ["N", "8b", 0.1566, 0.1797, 0.3675]], "relaxed_in": "r²SCAN", "starting_structure": "a calculated one, made by putting other elements into a structure from the Materials Project or the Crystallography Open Database and relaxing it with the learned potential PET-OMat"}, "values": {"electronic_permittivity": 5.34, "refractive_index": 2.31, "principal_refractive_indices": [2.213, 2.233, 2.476], "birefringence": 0.263, "reflectance_below_the_gap": 0.157, "electronic_polarisability_Å3_per_formula_unit": 10.3, "electronic_permittivity_tensor": [[6.13, 0, 0], [0, 4.99, 0], [0, 0, 4.9]], "born_charges_e": [{"site": "Zn", "mean": 2.07, "tensor": [[2.05, 0.44, -0.28], [0.1, 2.04, 0.16], [-0.03, 0.03, 2.13]]}, {"site": "Ti", "mean": 3.81, "tensor": [[4.86, 0, 0], [0, 3.36, 0.44], [0, -0.08, 3.21]]}, {"site": "O", "mean": -2.54, "tensor": [[-1.53, 0, 0], [0, -2.94, -0.79], [0, -0.36, -3.15]]}, {"site": "N", "mean": -2.71, "tensor": [[-3.71, 0.86, 0.64], [0.6, -2.25, -0.13], [0.3, -0.06, -2.16]]}]}, "ground_state": {"method": "r²SCAN", "program": "dft", "energy_above_hull_meV_per_atom": 18, "magnetic_order": "none"}, "run_times": {"this_property": ["HSE06 single point (12 atoms, 36 k-points): 11 s on 16 vCPUs (Intel Xeon).", "HSE06 DFPT permittivity and Born charges with their ground state (12 atoms, 36 k-points, further k-points of its own for the field's response): 46 s on 16 vCPUs (Intel Xeon).", "Together these used 15 vCPU-minutes."]}}